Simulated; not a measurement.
{"formula": "Mg3ZnO4", "space_group": "Cm", "property": "lattice thermal conductivity", "of": {"temperature_K": 300}, "method": {"name": "the phonons' Boltzmann equation with three-phonon, four-phonon and isotope scattering, and wave-like tunnelling between branches, on forces from r²SCAN", "program": "The DFT code, phono3py 4.13 and FourPhonon 1.3, with our own scripts for the force constants", "known_error": "In our test of r²SCAN near 300 K on 44 crystals that are bonded in three dimensions, it lay typically 13% above single crystals' measured values and 50% above polycrystals', and one in ten was off by a factor of 2."}, "notes": ["The conductivity is the ordered model's. Scattering by disorder is left out, so the disordered alloy's may be several times lower, above all where it mixes unlike masses.", "The conductivity is a mean over directions, for the perfect lattice as it is at 0 K, whether or not that survives to this temperature.", "The force constants were fitted to the forces in 178 randomly displaced supercells, with Born charges found by perturbation theory with r²SCAN.", "The strongest bonds set the cubic forces' share, which says little of a loosely held atom.", "The carriers' medians are weighted by the heat that each mode carries, and that of the free path needn't be the product of the other two. These medians follow whichever modes still carry the heat, so more scattering can raise them.", "Branches are counted from the lowest at each wavevector.", "The phonons' mesh has 1,350 wavevectors, and a listed mode's share of the heat is that of all its equivalent wavevectors together. The modes nearest Γ also stand for the longer waves that the mesh misses, so their shares, and those of the lowest frequencies, depend on the mesh.", "Tunnelling between branches is in the conductivity, and is left out of the shares of the heat and of the medians. Tunnelling isn't calculated again for any figure in grains, with one isotope or without four-phonon scattering.", "The grains' walls are taken to scatter every phonon.", "Wavevectors q are in the reciprocal axes of the conventional cell.", "The remaining notes are on the crystal's structure and ground state.", "The gap in r²SCAN is typically 20 to 30% too narrow, by our tests."], "caution": "The crystal's structure or ground state is in some doubt; see the notes after the results.", "values": {"conductivity_W_per_m_K": 35, "conductivity_by_axis_W_per_m_K": {"a": 32, "b": 41, "c": 31}, "isotopically_pure_conductivity_W_per_m_K": 37, "conductivity_in_100_nm_grains_W_per_m_K": 19, "lattice_thermal_diffusivity_mm2_per_s": 13, "isochoric_heat_capacity_MJ_per_m3_K": 2.61, "heat_carriers": {"median_free_path_nm": 66, "median_speed_km_per_s": 3.6, "median_lifetime_ps": 18, "percent_of_heat_capacity_that_carries_half_the_heat": 2.3}, "frequency_below_which_heat_is_carried_cm-1": {"50%": 97, "90%": 269}, "percent_of_heat_by_frequency_cm-1": {"0 to 50": 15, "50 to 100": 36, "100 to 150": 13, "150 to 200": 11, "200 to 250": 11, "250 to 300": 6, "300 to 350": 2, "350 to 400": 2, "over 400": 4}, "percent_of_heat_by_branch": {"1": 21, "2": 25, "3": 18, "4": 4, "5": 5, "6": 6, "7 to 24": 21}, "modes_that_carry_the_most_heat": [{"branch": 3, "at": "q = (0, 1/15, 0)", "equivalent_wavevectors": 2, "frequency_cm-1": 51, "speed_km_per_s": 7.2, "lifetime_ps": 110, "percent_of_heat": 2.2}, {"branch": 3, "at": "q = (1/5, 1/15, 0)", "equivalent_wavevectors": 4, "frequency_cm-1": 69, "speed_km_per_s": 7.0, "lifetime_ps": 60, "percent_of_heat": 1.7}, {"branch": 3, "at": "q = (1/5, 0, −1/9)", "equivalent_wavevectors": 2, "frequency_cm-1": 54, "speed_km_per_s": 7.4, "lifetime_ps": 88, "percent_of_heat": 1.7}, {"branch": 3, "at": "q = (0, 0, 1/9)", "equivalent_wavevectors": 2, "frequency_cm-1": 56, "speed_km_per_s": 7.4, "lifetime_ps": 85, "percent_of_heat": 1.7}, {"branch": 3, "at": "q = (1/5, 1/15, −1/9)", "equivalent_wavevectors": 4, "frequency_cm-1": 73, "speed_km_per_s": 7.0, "lifetime_ps": 51, "percent_of_heat": 1.5}, {"branch": 3, "at": "q = (0, 1/15, 1/9)", "equivalent_wavevectors": 4, "frequency_cm-1": 75, "speed_km_per_s": 7.0, "lifetime_ps": 47, "percent_of_heat": 1.4}, {"branch": 2, "at": "q = (1/5, 0, 0)", "equivalent_wavevectors": 2, "frequency_cm-1": 25, "speed_km_per_s": 3.8, "lifetime_ps": 260, "percent_of_heat": 1.3}, {"branch": 2, "at": "q = (0, 1/15, 0)", "equivalent_wavevectors": 2, "frequency_cm-1": 27, "speed_km_per_s": 4.0, "lifetime_ps": 210, "percent_of_heat": 1.2}], "heat_capacity_weighted_anharmonic_linewidth_percent_of_frequency": 0.66, "cubic_forces_at_classical_thermal_displacements_percent_of_harmonic": 19, "four_phonon_percent_of_heat_carrying_phonons_scattering": 5, "tunnelling_percent_of_conductivity": 1}, "structure": {"cell": {"a": 11.656, "b": 3.274, "c": 5.655, "beta": 119}, "sites": [["Mg", "2a", 0, 0, 0], ["Mg", "2a", 0.2488, 0, 0.915], ["Mg", "2a", 0.498, 0, 0.5028], ["Zn", "2a", 0.7461, 0, 0.4172], ["O", "2a", 0.0554, 0, 0.723], ["O", "2a", 0.3032, 0, 0.3046], ["O", "2a", 0.5503, 0, 0.2197], ["O", "2a", 0.8053, 0, 0.8086]], "relaxed_in": "r²SCAN", "starting_structure": "an ordered model of a disordered alloy, made by putting other elements into a structure from the Materials Project or the Crystallography Open Database and relaxing it with the learned potential PET-OMat"}, "ground_state": {"method": "r²SCAN", "program": "dft", "energy_above_hull_meV_per_atom": 82, "magnetic_order": "none"}, "notes_on_the_results": {"notes": ["The conductivity would be 5% higher without four-phonon scattering, and 4% lower in the relaxation-time approximation.", "Our own correction for the longest sound waves, which phono3py's mesh samples poorly, gives 10% of the conductivity.", "A separate calculation of its harmonic spectrum, by frozen waves, found no imaginary mode at its own wavevectors.", "The remaining notes are on the crystal's structure and ground state.", "Another structure of this formula, one from the Materials Project in space group Pm-3m, lies 60 meV per atom below the crystal."]}, "run_times": {"this_property": ["Drawing of randomly displaced supercells: 1 s on 4 vCPUs (Intel Xeon).", "r²SCAN single point, 182 runs: from 4 s (24 atoms, 2×2×2 k-mesh) to 27 s (40 atoms, 12 k-points) on 4 vCPUs, summing to 34 min.", "r²SCAN DFPT permittivity and Born charges with their ground state (8 atoms, 96 k-points, further k-points of its own for the field's response): 8 s on 16 vCPUs (AMD EPYC).", "phono3py and FourPhonon, phonon Boltzmann transport with three-phonon scattering and randomly sampled four-phonon processes, after a fit of force constants to given forces (8 atoms, 1,350 three-phonon q-points): 7.7 min on 16 vCPUs (AMD EPYC).", "Together these used 4.3 vCPU-hours."]}}